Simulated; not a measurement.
{"formula": "WS2", "space_group": "P6_3/mmc", "property": "a dopant's or impurity's charge states, levels and formation energy", "of": {"defect": "Mo on W's site"}, "series": ["Guests on W's site in WS2 (P6_3/mmc)", "Mo on W's site in different crystals"], "results": {"r²SCAN+rVV10": {"method": {"name": "r²SCAN+rVV10 supercell at one k-point, searched from several starting structures in PBEsol, corrected for its size, and set against HSE06's band edges, with the energies of the states that are stable or nearly so from a larger supercell of 114 atoms at four k-points", "program": "VASP 6.6.1 for the supercells and the alignment of the band edges, and our DFT code for the host's permittivities, gap in HSE06 and competing phases, with our own scripts for the search, the relaxations and the size correction", "known_error": "As it's run here, against 33 measured levels of 4d and 5d metals on a site (21 in Si or Ge), this method was 0.18 eV off on average, or 14% of the gap (35% at worst), and mostly too high, where guessing mid-gap is 26% off. Any that it didn't find in the gap (5) count as at its edge. That passed our mark. The tests of the method as it's run here weren't blind: the calculation, and our rules for which values count, were refined after results on those cases had been seen, though nothing was fitted to them. Formation energies were checked only for 8 interstitial 3d metals in Si, and were 0.43 eV (16%) from measured ones on average, and mostly too low.", "formation_energies": "They are VASP's, all raised by 0.03 eV, which is our DFT code's difference from it on single points at a charge of 0, each with its own elements. That is because VASP's PAW files here are lighter."}, "values": {"host_band_gap_in_HSE06_eV": 1.58, "stable_charges": [0], "transition_levels": [], "formation_energy_with_fermi_level_at_valence_band_top_eV": {"0": -0.01}, "formation_energy_with_fermi_level_in_mid_gap_eV": -0.01, "growth_for_these_energies": {"favours_the_defect": "most", "chemical_potentials_from_elements_at_0_K_eV": {"Mo": -0.23, "W": 0.0}, "in_equilibrium_with": ["solid WMo₃S₈ from the Materials Project"]}}, "bader_charges": {"method": "Bader's partition of r²SCAN+rVV10's density in our DFT code, on VASP's structures and spins, in units of e. They are usually much smaller than formal charges.", "by_the_cell's_charge": {"0": {"guest": 1.3, "atom_that_it_replaces": 1.46, "nearest_neighbours": [{"element": "S", "count": 6, "mean_charge": -0.71, "in_the_perfect_crystal": -0.73}]}}}, "second_code": {"method": "Our DFT code repeated the stable states in r²SCAN+rVV10 as single points on VASP's structures and spins, with its own PAW files and its own energies of the elements. It then searched each for a lower electronic state, with the spin free and the atoms held. The structures, the band edges, any change in a larger supercell and any hydrogen-like estimate are taken from the first calculation, so those aren't checked.", "formation_energy_from_the_elements_in_mid_gap": {"VASP_eV": -0.28, "dft_eV": -0.25, "difference_as_percent": 11.2}, "search_by_charge": {"0": "It found no state more than 0.05 eV lower."}}}, "HSE06": {"method": {"name": "HSE06 supercell at one k-point, with the atoms relaxed from where r²SCAN+rVV10 left them after a search in PBEsol, and corrected for its size, with r²SCAN+rVV10's changes of energy in a larger supercell of 114 atoms at four k-points", "program": "Our DFT code, after the semilocal runs in VASP 6.6.1, with our own scripts for the search, the relaxations and the size correction", "known_error": "As it's run here, against 33 measured levels of 4d and 5d metals on a site (21 in Si or Ge), this method was 0.12 eV off on average, or 10% of the gap (32% at worst), and mostly too high, where guessing mid-gap is 26% off. Any that it didn't find in the gap (6) count as at its edge. That passed our mark. The tests of the method as it's run here weren't blind: the calculation, and our rules for which values count, were refined after results on those cases had been seen, though nothing was fitted to them."}, "values": {"host_band_gap_eV": 1.59, "stable_charges": [0], "transition_levels": []}}, "DD-RSH-CAM": {"method": {"name": "DD-RSH-CAM supercell at one k-point, with the atoms relaxed from where r²SCAN+rVV10 left them after a search in PBEsol, and corrected for its size, with r²SCAN+rVV10's changes of energy in a larger supercell of 114 atoms at four k-points", "program": "Our DFT code, after the semilocal runs in VASP 6.6.1, with our own scripts for the search, the relaxations and the size correction", "known_error": "As it's run here, against 31 measured levels of 4d and 5d metals on a site (21 in Si or Ge), this method was 0.17 eV off on average, or 13% of the gap (32% at worst), and mostly too high, where guessing mid-gap is 25% off. Any that it didn't find in the gap (6) count as at its edge. That passed our mark. It gave no value for 2 more. The tests of the method as it's run here weren't blind: the calculation, and our rules for which values count, were refined after results on those cases had been seen, though nothing was fitted to them."}, "values": {"host_band_gap_eV": 1.62, "stable_charges": [0], "transition_levels": []}}}, "agreement": "The functionals r²SCAN+rVV10, HSE06 and DD-RSH-CAM agree that this defect stays neutral, with no donor or acceptor level. These results aren't independent: the hybrids start from r²SCAN+rVV10's structures and spins, or from each other's, and try no other charge, and r²SCAN+rVV10 takes HSE06's band edges.", "formation_energy_from_the_elements_in_mid_gap": {"about": "The guest comes from its element at 0 K, and any atom that it replaces returns to its own, so no compound limits their chemical potentials. The Fermi level is in the middle of HSE06's gap, and each method has its own lowest charge there. The elements have r²SCAN's structures and magnetic orders in each method, but for weak moments and moves worth under 0.05 eV, and any change that r²SCAN found in a larger supercell is added in each. Unless it's noted otherwise, the r²SCAN and rev-vdW-DF2 values are VASP's, shifted by our DFT code's difference from it on single points in r²SCAN. The HSE06 value comes from the same code and supercells as its levels, with no dispersion forces. The rev-vdW-DF2 value comes from single points in VASP on r²SCAN's structures and spins, at each charge within 0.5 eV of the lowest in r²SCAN. HSE06's and rev-vdW-DF2's formation energies haven't been checked against measurements. HSE06's value rests on elemental Mo and W, and a hybrid is poorly suited to a metal with partly filled d bands.", "r²SCAN+rVV10": {"program": "VASP, shifted towards our DFT code", "charge": 0, "energy_eV": -0.25}, "HSE06": {"program": "our DFT code", "charge": 0, "energy_eV": -0.21, "by_charge_with_fermi_level_at_valence_band_top_eV": {"0": -0.21}}, "rev-vdW-DF2": {"program": "VASP, shifted towards our DFT code", "charge": 0, "energy_eV": -0.23}, "agreement": {"on_the_sign": "they agree", "spread_eV": 0.04, "spread_as_percent_of_the_mean_size": 17}}, "explaining_quantities": {"about": "These are for the first supercell, and the charges that came out stable, except those whose energy is only an estimate. Each functional relaxes from the last one's structure, and stops once it's predicted to gain under 8 meV more (16 in r²SCAN, after its first step), so distances may be a few hundredths of an Å off its own minimum, or still the last one's. One k-point can split bonds that should be equal, by as much as 6% for a soft centre in a narrow gap, and so a splitting of that size doesn't show a real distortion. A guest's move off its site may be false too. Orbitals are Kohn–Sham ones at the supercell's one k-point, which misses the band edges, and count from that functional's own valence-band top with no correction for the cell's charge, so they aren't transition levels. The nearest atoms needn't all be bonded.", "host_band_edges_on_r²SCAN+rVV10's_structure_with_the_mean_potentials_aligned": {"r²SCAN+rVV10": {"valence_band_top_eV": 0.0, "conduction_band_bottom_eV": 1.15}, "HSE06": {"valence_band_top_eV": -0.25, "conduction_band_bottom_eV": 1.33}}, "host_static_permittivity_in_r²SCAN_principal_values": [5.4, 13.3, 13.3], "r²SCAN+rVV10": {"moments_and_shares": "within VASP's atomic spheres", "nearest_atoms_of_the_replaced_atom_Å": {"S": [2.4, 2.4, 2.41, 2.41, 2.41, 2.41]}, "by_charge": {"0": {"no_atom_moved_in_this_functional": true, "nearest_atoms_Å": {"S": [2.4, 2.4, 2.4, 2.4, 2.41, 2.41]}, "guest_off_its_site_Å": 0.01, "largest_move_of_a_host_atom_Å": 0.01, "the_cell's_moment_μB": 0, "highest_filled_orbital": {"eV": -0.35, "percent_on_the_guest": 4}, "lowest_empty_orbital": {"eV": 1.5, "percent_on_the_guest": 17}}}}, "HSE06": {"moments_and_shares": "Hirshfeld's and Voronoi's, in our DFT code", "nearest_atoms_of_the_replaced_atom_Å": {"S": [2.39, 2.39, 2.4, 2.4, 2.4, 2.4]}, "by_charge": {"0": {"no_atom_moved_in_this_functional": true, "nearest_atoms_Å": {"S": [2.39, 2.39, 2.4, 2.4, 2.4, 2.4]}, "guest_off_its_site_Å": 0.01, "largest_move_of_a_host_atom_Å": 0.01, "the_cell's_moment_μB": 0, "highest_filled_orbital": {"eV": -0.41, "percent_on_the_guest": 4}, "lowest_empty_orbital": {"eV": 1.94, "percent_on_the_guest": 18}}}}, "DD-RSH-CAM": {"moments_and_shares": "Hirshfeld's and Voronoi's, in our DFT code", "nearest_atoms_of_the_replaced_atom_Å": {"S": [2.39, 2.39, 2.4, 2.4, 2.4, 2.4]}, "by_charge": {"0": {"nearest_atoms_Å": {"S": [2.39, 2.39, 2.4, 2.4, 2.4, 2.4]}, "guest_off_its_site_Å": 0.0, "largest_move_of_a_host_atom_Å": 0.01, "the_cell's_moment_μB": 0, "highest_filled_orbital": {"eV": -0.39, "percent_on_the_guest": 4}, "lowest_empty_orbital": {"eV": 1.99, "percent_on_the_guest": 14}}}}}, "structure": {"host": {"relaxed_in": "r²SCAN+rVV10", "relaxed_by": "our DFT code", "cell": {"a": 3.17, "c": 12.494}, "sites": [["W", "2c", "1/3", "2/3", 0.25], ["S", "4f", "1/3", "2/3", 0.6249]], "starting_structure": "a measured one from the Crystallography Open Database"}, "defect_in_r²SCAN+rVV10": {"supercell_vectors_Å": [[9.511, 0.0, 0.0], [4.756, 8.237, 0.0], [0.0, 0.0, 12.494]], "the_16_nearest_atoms_from_the_guest_by_charge_Å": {"0": [["S", -1.58, -0.91, 1.56], ["S", -1.58, -0.91, -1.56], ["S", 1.59, -0.91, -1.56], ["S", 1.59, -0.91, 1.56], ["S", 0.01, 1.84, 1.56], ["S", 0.01, 1.84, -1.56], ["W", -3.17, 0.0, 0.0], ["W", -1.59, -2.74, 0.0], ["W", 3.17, 0.0, 0.0], ["W", 1.58, 2.75, 0.0], ["W", -1.58, 2.75, 0.0], ["W", 1.59, -2.74, 0.0], ["S", 0.01, -3.65, -1.56], ["S", 0.01, -3.65, 1.56], ["S", -3.16, 1.84, -1.56], ["S", -3.16, 1.84, 1.56]]}}}, "notes": {"on all the methods": ["Charges from +2 to −2 were calculated, in a supercell of 54 atoms whose images lie 9.5 Å apart. There, at one mean-value k-point, away from Γ, VASP relaxed 23 defect structures with PBEsol, and then, with r²SCAN+rVV10, the best at each charge that the defect held. A relaxation stops, often at its first step in the second functional, once it is predicted to gain under 4 meV more in the first or 8 meV in the second (16 after its first step), and that gain is counted. One that runs out of steps may have up to 50 meV left. The size correction (after Kumagai and Oba) uses a static permittivity of 5.4 to 13.3 by axis. That correction takes the crystal as uniform, and served for the search's comparisons of sites, structures and spins in PBEsol and r²SCAN+rVV10, and for relaxation energies. For the formation energies and levels it was then replaced, in each functional and supercell, by a like correction for a Gaussian charge in a stack of dielectric slabs, one for each layer, with 0.8 Å of vacuum between them and the same overall permittivities. That includes a dipole across the nearest gap between layers, whose size was matched to the far atoms' potentials. None of the tests against measurements used the slabs. Of the structures in PBEsol, 4 began from random distortions, at a charge of 0. Where PBEsol left other forms near the best there, the lowest few were relaxed in r²SCAN+rVV10 too. That stage found no clearly lower state that is counted.", "Only the nearest neighbours are listed, so longer bonds may be left out.", "Every value leaves out spin–orbit coupling, which in r²SCAN+rVV10 narrows the host's gap by 0.05 eV (4%).", "The host was relaxed with its symmetry kept. On a coarser k-mesh that both codes took, VASP's gap with the supercell's PAW files differs from our DFT code's in HSE06 by +0.033 eV (+2.1%), and in DD-RSH-CAM by +0.042 eV (+2.6%). The conduction-band bottom is set by our DFT code's gap, so depths below it from VASP's cells would change by as much against VASP's own.", "DD-RSH-CAM's share of exact exchange comes from the electronic permittivity in r²SCAN, and wasn't made self-consistent. Fitted to the screening in the random-phase approximation on r²SCAN's bands, its inverse range is 1.40 Å⁻¹.", "The search can still miss a lower structure. In 91 settled defects of a random sample, twelve further random starting structures at each charge that they held lowered the least energy at some Fermi level by over 0.1 eV in 11, in r²SCAN's first supercell. The median of those falls was 0.4 eV (17% of the gap), and the largest 1.9 eV. Counting unstable charges too, 27 of 424 states fell by over 0.1 eV. This record's values include no such further random structures.", "To scale any error here, 0.1 eV is 6.3% of this crystal's gap in HSE06. The tests and other runs of ours that the methods' notes cite mostly used earlier builds of the programs."], "on r²SCAN+rVV10": ["Aligned by the mean electrostatic potential, HSE06's valence-band top lies 0.25 eV below r²SCAN+rVV10's, and its conduction-band bottom 0.19 eV above r²SCAN+rVV10's, whose gap is 1.15 eV with the supercell's settings. Unless it is said below, a deep level stays put while those edges move, so its depth changes by that edge's shift.", "With r²SCAN+rVV10, VASP also relaxed the states that are stable or nearly so in a larger supercell, of 114 atoms whose images lie 13.8 Å apart, and corrected them likewise. That changed their energies by +0.01 eV at 0. In that cell they and the perfect crystal were last relaxed with four k-points in place of one, which by itself changed their energies by up to 0.01 eV. The results include those changes, while the structures are the first cell's. Any other charge takes the change of the nearest one that was repeated. Counting from the valence-band top, the first cell alone gave no level in the gap.", "The defect is neutral at every Fermi level, with no level in the gap.", "At a charge of 0, it has 6 S at 2.40 Å, where W had 6 S at 2.41 Å.", "Each layer's mean position in its plane was held, since in a supercell one defect can make whole layers slide, as it couldn't in a large crystal. Where Mo has a partly filled d or f shell, its levels are less sure, since r²SCAN misplaces such a shell.", "When neutral it costs about nothing, so it mixes freely with the host.", "The chemical potentials rest on energies at 0 K in r²SCAN+rVV10, by our DFT code, of the elements, the host and any competing phases, each relaxed within its symmetry and searched for lower magnetic states in small cells. Those phases were picked from lists of known and predicted crystals by earlier calculations and learned potentials' estimates, so one may have been missed. Unmeasured cells that seem to be only the host with a little of the guest weren't counted.", "The formation energy depends only on the difference between the two chemical potentials, and other pairs may give the same.", "The potentials depend on a compound of which our lists have no measured structure. If it isn't really so stable, the defect would usually cost less."], "on HSE06": ["Our DFT code then relaxed the perfect cell and one of the defect's structures in HSE06, on the same lattice but without dispersion forces. The perfect cell's atoms moved by up to 0.01 Å, which gained 0.04 eV, and the defect's structures were given the same moves beforehand. The valence-band top and the gap of 1.59 eV are HSE06's by our DFT code for the crystal's own cell, whose atoms were relaxed likewise, but on a k-mesh and with its symmetry kept. That widened the gap by 0.01 eV.", "At each structure's end our DFT code searched for a lower electronic state, with the net spin free. The atoms were held in that search, so it can miss a state that is lower only once they have moved. For the states that count it found none more than 0.03 eV lower.", "With r²SCAN+rVV10, VASP also relaxed the states that are stable or nearly so in a larger supercell, of 114 atoms whose images lie 13.8 Å apart, and corrected them likewise. That changed their energies by +0.01 eV at 0. In that cell they and the perfect crystal were last relaxed with four k-points in place of one, which by itself changed their energies by up to 0.01 eV. HSE06 wasn't run in that cell, and its energies at those charges are given the same changes. Any other charge takes the change of the nearest one that was repeated.", "The defect is neutral at every Fermi level, with no level found in the gap. No positive state was found to be stable in the gap. No negative state was found to be stable in the gap.", "Counting from the valence-band top, the study from r²SCAN+rVV10's energies, in HSE06's gap of 1.58 eV on r²SCAN's structure, has no level in the gap.", "At a charge of 0, it has 6 S at 2.40 Å, where W had 6 S at 2.40 Å.", "The defect's own relaxation in HSE06 gained 0.00 eV at 0.", "Each layer's mean position in its plane was held, since in a supercell one defect can make whole layers slide, as it couldn't in a large crystal. Where Mo has a partly filled d or f shell, its levels are less sure, since its starting structures and spins come from semilocal functionals, and a hybrid too can misplace such a shell."], "on DD-RSH-CAM": ["Our DFT code then relaxed the perfect cell and one of the defect's structures in DD-RSH-CAM, on the same lattice but without dispersion forces. The perfect cell's atoms moved by up to 0.01 Å, which gained 0.03 eV, and the defect's structures were given the same moves beforehand. The valence-band top and the gap of 1.62 eV are DD-RSH-CAM's by our DFT code for the crystal's own cell, whose atoms were relaxed likewise, but on a k-mesh and with its symmetry kept. That widened the gap by 0.01 eV. DD-RSH-CAM's share of exact exchange falls from 100% at short range to 9% at long range, which is the inverse of the crystal's electronic permittivity, and is half way between at 0.3 Å. Where a band edge is made of d levels whose shell isn't full, DD-RSH-CAM's gap can be far too wide: by 1 to 3 eV in the monoxides from MnO to NiO (Liu et al., 2020, J. Phys.: Condens. Matter 32, 015502). In our tests it is 0.7 eV too wide in TiO₂, whose shell is empty, and in LiCoO₂, whose cobalt has no moment, it is 6.5 eV where HSE06 gives 4.2.", "At each structure's end our DFT code searched for a lower electronic state, with the net spin free. The atoms were held in that search, so it can miss a state that is lower only once they have moved. For the states that count it found none more than 0.03 eV lower.", "With r²SCAN+rVV10, VASP also relaxed the states that are stable or nearly so in a larger supercell, of 114 atoms whose images lie 13.8 Å apart, and corrected them likewise. That changed their energies by +0.01 eV at 0. In that cell they and the perfect crystal were last relaxed with four k-points in place of one, which by itself changed their energies by up to 0.01 eV. DD-RSH-CAM wasn't run in that cell, and its energies at those charges are given the same changes. Any other charge takes the change of the nearest one that was repeated.", "The defect is neutral at every Fermi level, with no level found in the gap. No positive state was found to be stable in the gap. No negative state was found to be stable in the gap.", "Counting from the valence-band top, the study from r²SCAN+rVV10's energies, in HSE06's gap of 1.6 eV, has no level in the gap.", "At a charge of 0, it has 6 S at 2.39 Å, where W had 6 S at 2.40 Å.", "The defect's own relaxation in DD-RSH-CAM gained 0.00 eV at 0.", "Each layer's mean position in its plane was held, since in a supercell one defect can make whole layers slide, as it couldn't in a large crystal. Where Mo has a partly filled d or f shell, its levels are less sure, since its starting structures and spins come from semilocal functionals, and a hybrid too can misplace such a shell."]}, "run_times": ["HSE06 single point, with a search for lower states, in our DFT code (54 atoms): 169 s on 8 vCPUs (AMD EPYC).", "HSE06 relaxation, with a search for lower states, in our DFT code, 2 runs (54 atoms): 97 to 321 s each on 8 vCPUs (AMD EPYC, Intel Xeon).", "HSE06 band edges of the host in our DFT code (6 atoms): 5 s on 16 vCPUs (AMD EPYC).", "HSE06 relaxation of the host's own cell in our DFT code (6 atoms): 15 s on 8 vCPUs (AMD EPYC).", "HSE06 band edges of the host in our DFT code (6 atoms): 19 s on 8 vCPUs (AMD EPYC).", "DD-RSH-CAM single point, with a search for lower states, in our DFT code (54 atoms): 373 s on 8 vCPUs (AMD EPYC).", "DD-RSH-CAM relaxation, with a search for lower states, in our DFT code, 2 runs (54 atoms): 121 to 439 s each on 8 vCPUs (AMD EPYC, Intel Xeon).", "DD-RSH-CAM band edges of the host in our DFT code (6 atoms): 8 s on 16 vCPUs (AMD EPYC).", "DD-RSH-CAM relaxation of the host's own cell in our DFT code (6 atoms): 13 s on 8 vCPUs (AMD EPYC).", "DD-RSH-CAM band edges of the host in our DFT code (6 atoms): 12 s on 8 vCPUs (AMD EPYC).", "HSE06 single point of a reference in our DFT code, 2 runs (1 atoms): 11 to 14 s each on 8 vCPUs (AMD EPYC).", "r²SCAN+rVV10 single point, with a search for lower states, in our DFT code, 2 runs (54 atoms): 56 to 99 s each on 8 vCPUs (Intel Xeon).", "r²SCAN+rVV10 single point of a reference in our DFT code, 2 runs (1 atoms): 3 to 4 s each on 8 vCPUs (AMD EPYC)."]}